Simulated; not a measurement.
{"formula": "In4(P2S6)3", "space_group": "P2_1/c", "property": "the gap, split-off energies, and Rashba and valley splittings of an insulator", "method": {"name": "a study of the band edges with spin–orbit coupling, starting from the crystal as relaxed in r²SCAN+rVV10", "program": "dft", "settings": {"functional": "r2SCAN"}, "run_in": "r²SCAN with spin–orbit coupling", "as_run": ["The DFT code calculated the crystal again in r²SCAN with spin–orbit coupling, self-consistently and with no atom moved."], "in_general": "The DFT code finds the band edges self-consistently with spin–orbit coupling, on the ground state's structure. A Rashba or other linear coefficient is half the slope at which the spins' branches part, from where time reversal joins them. In r²SCAN, split-off energies lie typically 5% under the measurements in Carrier and Wei (arXiv:cond-mat/0403409). One giant Rashba splitting matches Sakano's photoemission (arXiv:1205.3005). The gaps are too narrow. The DFT code gives the levels and spins. Our own scripts take their differences and slopes, and take the crystal field out of a split-off energy by Hopfield's model."}, "notes": ["The DFT code calculated the crystal again in r²SCAN with spin–orbit coupling, self-consistently and with no atom moved.", "The crystal has an inversion, which with time reversal keeps every level twofold, so no band's spins are split."], "structure": {"cell": {"a": 6.854, "b": 10.537, "c": 18.248, "beta": 107.34}, "sites": [["In", "4e", 0.0004, 0.1497, 0.3242], ["In", "4e", 0.002, 0.179, 0.0107], ["P", "4e", 0.1691, 0.0085, 0.8533], ["P", "4e", 0.1711, 0.5129, 0.6861], ["P", "4e", 0.1704, 0.0035, 0.516], ["S", "4e", 0.2463, 0.5057, 0.584], ["S", "4e", 0.2469, 0.5107, 0.9184], ["S", "4e", 0.2465, 0.1739, 0.9158], ["S", "4e", 0.2538, 0.0183, 0.7571], ["S", "4e", 0.2517, 0.6579, 0.0818], ["S", "4e", 0.2587, 0.6523, 0.4136], ["S", "4e", 0.2581, 0.6734, 0.7459], ["S", "4e", 0.2601, 0.1487, 0.2448], ["S", "4e", 0.2606, 0.1554, 0.5851]], "relaxed_in": "r²SCAN+rVV10", "starting_structure": "a measured one from the Crystallography Open Database"}, "values": {"band_gap_with_spin–orbit_coupling_in_r²SCAN_in_eV": 1.96, "split-off_energy_of_the_valence_edge_in_r²SCAN_in_eV": null, "spin_splitting_at_the_valence_edge_in_r²SCAN_in_meV": 0, "linear_coefficient_of_the_valence_edge's_spin_splitting_in_r²SCAN_in_eV_Å": 0, "share_of_Rashba's_pattern_in_the_valence_edge's_spins_in_r²SCAN_in_%": 0, "share_of_the_valence_edge's_spins_on_one_axis_in_r²SCAN_in_%": null, "overall_share_of_the_valence_edge's_spins_on_one_axis_in_r²SCAN_in_%": null, "split-off_energy_of_the_conduction_edge_in_r²SCAN_in_eV": null, "spin_splitting_at_the_conduction_edge_in_r²SCAN_in_meV": 0, "linear_coefficient_of_the_conduction_edge's_spin_splitting_in_r²SCAN_in_eV_Å": 0, "share_of_Rashba's_pattern_in_the_conduction_edge's_spins_in_r²SCAN_in_%": 0, "share_of_the_conduction_edge's_spins_on_one_axis_in_r²SCAN_in_%": null, "overall_share_of_the_conduction_edge's_spins_on_one_axis_in_r²SCAN_in_%": null, "valley_splitting_of_the_valence_edge_in_r²SCAN_in_meV": 0}, "notes_on_the_results": {"notes": ["Band gap with the coupling: 1.96 eV, indirect, from a point near k = (0.42, 0, 0) to Γ, against 1.95 eV without it. At the conduction edge's k-point the direct gap is only 68 meV wider. Here k is in the reciprocal axes of the conventional cell.", "Without the coupling, neither edge is a threefold level that lies clear of the other bands, so no split-off energy is given."]}, "run_times": {"this_calculation": ["r²SCAN single point, 2 runs (56 atoms): 13 s (12 k-points) and 22 s (36 k-points) on 16 vCPUs (AMD EPYC).", "r²SCAN single point with band energies, 2 runs (56 atoms, 12 k-points): 27 s (bands at 21 k-points) and 33 s (bands at 28 k-points) on 16 vCPUs (AMD EPYC).", "r²SCAN+SOC single point with band energies (56 atoms, 12 k-points, with a search for the band edges over many further k-points): 82 s on 16 vCPUs (AMD EPYC).", "Together these used 47 vCPU-minutes."]}}